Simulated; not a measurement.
{"formula": "Pt9InSn2", "space_group": "P4/mmm", "property": "electric field gradients and quadrupole couplings", "method": {"name": "r²SCAN", "program": "dft", "known_error": "These runs use's own PAW data, which differ from the ground state's."}, "notes": ["The gradients are for atoms at rest. Vzz is the tensor's principal value of largest size. A coupling is the size of eQVzz/h, for the isotope's tabulated quadrupole moment Q (Stone, IAEA, INDC(NDS)-0833, 2021). A site's number counts its element's sites in the structure's order.", "Spin–orbit coupling is left out, which can move the gradients at and beside Pt, In and Sn. In our tests it moved some heavy elements' by next to nothing, and Bi's in Bi₂Se₃ by over half."], "caution": "Some of these results are doubtful; see the notes after them.", "values": {"sites": {"Pt1": {"Vzz_1e21_V_per_m2": -9.4, "asymmetry": 0.0, "Vzz_axis": "along c"}, "Pt2": {"Vzz_1e21_V_per_m2": -15.3, "asymmetry": 0.01, "Vzz_axis": "at right angles to c"}, "Pt3": {"Vzz_1e21_V_per_m2": -16.2, "asymmetry": 0.0, "Vzz_axis": "along c"}, "Pt4": {"Vzz_1e21_V_per_m2": -13.1, "asymmetry": 0.01, "Vzz_axis": "at right angles to c"}, "In": {"Vzz_1e21_V_per_m2": 0.4, "asymmetry": 0.0, "isotope": "115In", "quadrupole_coupling_size_MHz": 7.5, "highest_NQR_line_MHz": 1.25}, "Sn": {"Vzz_1e21_V_per_m2": -0.14, "asymmetry": 0.0}}}, "structure": {"cell": {"a": 4.021, "c": 12.059}, "sites": [["Pt", "1a", 0, 0, 0], ["Pt", "2e", 0, 0.5, 0.5], ["Pt", "2g", 0, 0, 0.3343], ["Pt", "4i", 0, 0.5, 0.167], ["In", "1c", 0.5, 0.5, 0], ["Sn", "2h", 0.5, 0.5, 0.3309]], "relaxed_in": "r²SCAN", "starting_structure": "a calculated one from the Alexandria database"}, "ground_state": {"method": "r²SCAN", "program": "dft", "energy_above_hull_meV_per_atom": 0, "magnetic_order": "none"}, "notes_on_the_results": {"notes": ["By Löwdin's projections in the DFT code, Pt2's d orbitals hold 9.05 electrons, and dxy + dx²−y² − (dxz + dyz)/2 − dz² is +0.03, with z along the axis of Vzz; Pt3's d orbitals hold 9.05 electrons, and dxy + dx²−y² − (dxz + dyz)/2 − dz² is +0.02, with z along the axis of Vzz; Pt4's d orbitals hold 9.04 electrons, and dxy + dx²−y² − (dxz + dyz)/2 − dz² is +0.04, with z along the axis of Vzz. These counts move charge from anions to cations, so they compare only between sites with like neighbours, and to about 0.03 electron. A positive imbalance makes Vzz more positive, but uneven p orbitals, which aren't counted, often outweigh it.", "The gradient at Pt1, Pt2, Pt3 and Pt4 is what is left of large parts that cancel.", "At In and Sn, a coarser mesh of k-points may change the gradient by up to a quarter, or by 0.04 × 10²¹ V/m² where it is small.", "We haven't compared a gradient at Pt1, Pt2, Pt3 and Pt4 with measurement, so the known error doesn't cover it."]}, "run_times": {"this_property": ["r²SCAN single point with electric field gradients (12 atoms, 968 k-points): 47 s on 4 vCPUs (Intel Xeon).", "r²SCAN single point with electric field gradients on a coarser k-mesh as a check (12 atoms, 432 k-points): 79 s on 4 vCPUs (Intel Xeon).", "r²SCAN single point (12 atoms, 432 k-points): 33 s on 4 vCPUs (AMD EPYC).", "Together these used 11 vCPU-minutes."]}}